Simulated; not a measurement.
{"formula": "K2CdZn2S4", "space_group": "C2/m", "property": "spin–orbit splittings at the band edges", "method": {"name": "r²SCAN with spin–orbit coupling", "program": "dft", "known_error": "In our tests on 11 semiconductors with no atom heavier than tellurium, r²SCAN's split-off energies were typically 5% under the measured ones (in Carrier and Wei, arXiv:cond-mat/0403409), while its gaps are usually too narrow, and its spin splittings have had only one test against measurement (Sakano et al., arXiv:1205.3005)."}, "notes": ["The bands, and so the gap, were made self-consistent with spin–orbit coupling, with no atom moved.", "The crystal has an inversion, which with time reversal keeps every level twofold, so no band's spins are split.", "The remaining notes are on the crystal's structure and ground state.", "The gap in r²SCAN is typically 20 to 30% too narrow, by our tests."], "values": {"r²SCAN_gap_without_the_coupling_eV": 2.46, "r²SCAN_gap_with_the_coupling_eV": 2.46, "valence_top_at": "Γ", "conduction_bottom_at": "Γ", "valence_spin_splitting_meV": 0, "valence_spin_splitting_coefficient_α_eV_Å": 0, "conduction_spin_splitting_meV": 0, "conduction_spin_splitting_coefficient_α_eV_Å": 0}, "structure": {"cell": {"a": 15.468, "b": 3.86, "c": 7.374, "beta": 109.19}, "sites": [["K", "4i", 0.1236, 0, 0.5332], ["Cd", "2a", 0, 0, 0], ["Zn", "4i", 0.3271, 0, 0.0131], ["S", "4i", 0.2144, 0, 0.1833], ["S", "4i", 0.474, 0, 0.2238]], "relaxed_in": "r²SCAN", "starting_structure": "a calculated one from the Alexandria database"}, "ground_state": {"method": "r²SCAN", "program": "dft", "energy_above_hull_meV_per_atom": 9, "magnetic_order": "none"}, "notes_on_the_results": {"notes": ["Without the coupling, neither edge is a threefold level that lies clear of the other bands, so no split-off energy is given."]}, "run_times": {"this_property": ["r²SCAN+SOC single point with band energies (9 atoms, 48 k-points, with a search for the band edges over many further k-points): 21 s on 16 vCPUs (Intel Xeon)."]}}